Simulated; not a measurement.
{"formula": "Rb2SnBi", "space_group": "Pbcm", "property": "Mössbauer parameters", "of": {"nucleus": "119Sn"}, "method": {"name": "r²SCAN+rVV10", "program": "dft", "known_error": "In our tests its isomer shifts missed 27 measured ones by 0.12 mm/s on average, and its splittings were typically a quarter off, and too large for tin(II)."}, "notes": ["The parameters are for atoms at rest. Velocities are for the γ ray of 23.87 keV. The splitting has the sign of eQVzz, for the excited level's tabulated quadrupole moment Q of −132 mb (Stone, IAEA, INDC(NDS)-0833, 2021).", "The isomer shift is against CaSnO₃ or SnO₂, from the density at the nucleus by a straight line that is fitted to the measured shifts of 27 sites. How well it ranks similar crystals hasn't been tested.", "Spin–orbit coupling is left out, which can move the gradients at and beside Sn and Bi. In our tests it moved some heavy elements' by next to nothing, and Bi's in Bi₂Se₃ by over half."], "caution": "The crystal's structure or ground state is in some doubt; see the notes after the results.", "structure": {"cell": {"a": 7.053, "b": 13.772, "c": 6.552}, "sites": [["Rb", "4d", 0.1134, 0.1634, 0.25], ["Rb", "4d", 0.336, 0.4883, 0.25], ["Sn", "4c", 0.5948, 0.25, 0], ["Bi", "4d", 0.166, 0.8893, 0.25]], "relaxed_in": "r²SCAN+rVV10", "starting_structure": "a calculated one, made by putting other elements into a structure from the Materials Project or the Crystallography Open Database and relaxing it with the learned potential PET-OMat"}, "values": {"sites": {"Sn": {"isomer_shift_mm_per_s": 2.53, "quadrupole_splitting_mm_per_s": -1.0, "Vzz_1e21_V_per_m2": 11.2, "asymmetry": 0.72, "Vzz_axis": "at 35° to its shortest bond (to Bi)"}}}, "ground_state": {"method": "r²SCAN+rVV10", "program": "dft", "energy_above_hull_meV_per_atom": 0, "magnetic_order": "none"}, "notes_on_the_results": {"notes": ["By Löwdin's projections, Sn's valence shell holds 1.68 s and 2.73 p electrons, of which the p orbital along the axis of Vzz holds 0.72 electrons, and the two across it 1.00 each on average. These counts move charge from anions to cations, so they compare only between sites with like neighbours, and to about 0.03 electron. In our tests such counts followed large changes of a gradient, but not always those of about 10%. In a few test crystals an s electron was worth about +3.6 mm/s of shift, and a p electron −0.4.", "The remaining notes are on the crystal's structure and ground state.", "The ground state's bands, in r²SCAN+rVV10, touch or overlap only slightly, and that functional can close a real gap."]}, "run_times": {"this_property": ["r²SCAN+rVV10 single point with electric field gradients, 2 runs (16 atoms): 10 s (144 k-points) and 40 s (320 k-points) on 16 vCPUs.", "r²SCAN+rVV10 single point (16 atoms, 144 k-points): 27 s on 16 vCPUs (Intel Xeon).", "Together these used 21 vCPU-minutes."]}}